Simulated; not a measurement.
{"formula": "C12H12F4O8Zn", "space_group": "P-1", "property": "band gap", "method": {"name": "HSE06, without phonons or spin–orbit coupling, but for the values that name the coupling", "program": "dft"}, "notes": ["Coordinates of k are in the reciprocal axes of the conventional cell."], "structure": {"cell": {"a": 4.99, "b": 8.788, "c": 9.176, "alpha": 116.73, "beta": 97.67, "gamma": 93.47}, "sites": [["Zn", "1a", 0, 0, 0], ["H", "2i", 0.0239, 0.2919, 0.7872], ["H", "2i", 0.1002, 0.0764, 0.6997], ["H", "2i", 0.0939, 0.2974, 0.043], ["H", "2i", 0.3904, 0.7977, 0.1329], ["H", "2i", 0.3979, 0.9267, 0.3489], ["H", "2i", 0.4829, 0.0779, 0.1873], ["C", "2i", 0.0056, 0.1718, 0.7955], ["C", "2i", 0.1961, 0.6723, 0.7674], ["C", "2i", 0.2906, 0.8941, 0.2245], ["C", "2i", 0.3505, 0.583, 0.6289], ["C", "2i", 0.3704, 0.6362, 0.5087], ["C", "2i", 0.4835, 0.4443, 0.6169], ["O", "2i", 0.0459, 0.5819, 0.8042], ["O", "2i", 0.1554, 0.197, 0.9521], ["O", "2i", 0.2333, 0.8362, 0.8364], ["O", "2i", 0.2976, 0.0452, 0.2013], ["F", "2i", 0.2401, 0.7651, 0.5091], ["F", "2i", 0.4839, 0.3909, 0.7318]], "relaxed_in": "r²SCAN+rVV10", "starting_structure": "a measured one from the Crystallography Open Database"}, "values": {"band_gap_eV": 4.33, "gap_type": "indirect, but nearly direct", "valence_top_at": "zone-boundary point k = (0.5, 0.5, −0.5)", "conduction_bottom_at": "zone-boundary point k = (0.5, −0.5, 0)", "least_direct_gap_eV": 4.35, "least_direct_gap_at": "zone-boundary point k = (0.5, −0.5, 0)", "band_gap_with_spin_orbit_eV": 4.33}, "ground_state": {"method": "r²SCAN+rVV10", "program": "dft", "energy_above_hull_meV_per_atom": 269, "band_gap_eV": 3.42, "magnetic_order": "none"}, "notes_on_the_results": {"notes": ["Spin–orbit coupling doesn't change the gap in r²SCAN on this structure, and so is taken not to change HSE06's.", "The remaining notes are on the crystal's structure and ground state.", "Its volume ends 6% smaller than in the measured structure from which it began. The calculation leaves out thermal and zero-point expansion."], "on_the_method": {"known_error": "In our tests on crystals other than halides to which it gave 4 to 6 eV, HSE06 missed 14 measured band gaps by 0.4 eV on average, nearly always too narrow, and 28 edges of absorption by as much, either way."}}, "run_times": {"this_property": ["HSE06 single point with band energies (37 atoms, 20 k-points, bands at 7 k-points): 33 s on 16 vCPUs (AMD EPYC).", "r²SCAN single point, 2 runs (37 atoms): 7 s (36 k-points) and 16 s (112 k-points) on 16 vCPUs (AMD EPYC).", "r²SCAN single point with band energies, 2 runs (37 atoms, 36 k-points): 9 s (bands at 46 k-points) and 20 s (bands at 148 k-points) on 16 vCPUs (AMD EPYC).", "r²SCAN+SOC single point with band energies (37 atoms, 36 k-points, with a search for the band edges over many further k-points): 27 s on 16 vCPUs (AMD EPYC).", "Together these used 30 vCPU-minutes.", "Of these, the runs added for a study of the band edges with spin–orbit coupling (methods run: r²SCAN, r²SCAN+SOC) used 21 vCPU-minutes.", "A calculation may also rest on runs that weren't added for it."]}}